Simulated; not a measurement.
{"formula": "La8AsTe4S3", "space_group": "R-3m", "property": "orbital make-up of the electronic states", "method": {"name": "r²SCAN+rVV10, with Löwdin's projections of the states", "program": "our DFT code", "known_error": "In our tests on 61 crystals, our DFT code and VASP agreed within 0.05 eV on a centre and 1 point on a share nine times in ten, but another choice of orbitals often changes a share by 10 to 60% of itself, and typically moves a centre by 0.1 eV, or by 0.3 for an early metal's d and 0.7 for a metal's p."}, "notes": ["Our DFT code projects the states on free atoms' orbitals, made orthogonal by Löwdin's method, and our own script averages over energy, so counts and shares are approximate.", "A shell's centre is the mean energy of the middle 80% of its filled states, over all its element's atoms, and its marks are the means around their 10% and 90% points. Its count includes its share of the bonds, so a formally empty shell has one too.", "Energies are from the Fermi level, and states are counted down to −12 eV, or −17 for La 5d, As 4s, As 4p, Te 5s, Te 5p and S 3p. A shell may have gaps between its marks, so its centre is a mean and needn't be a level. Weight in a distant band can pull a mark far out, and the centre too.", "Densities of states are of both spins, and are converged to about 5%, except beside narrow peaks and in dips. Those at the Fermi level are averaged over about 0.1 eV, so beside a steep edge they take in its tail.", "The rest of the states lies in shells that aren't named, such as most elements' outer s, or in no orbital, as between the atoms. Most metals' empty p shells aren't projected on, so their neighbours' counts and shares take in part of that weight.", "The d shell of La is wide enough to take in part of the neighbours' states, so its weight in the filled states and at the Fermi level can be too high.", "The f shell of La is empty in the free atom, so its count is mixed in from other states, and its weight in the filled states and at the Fermi level depends much on the projection.", "These states are calculated without spin–orbit coupling, which would split Te 5p."], "structure": {"cell": {"a": 8.672, "c": 22.018}, "sites": [["La", "6c", 0, 0, 0.2629], ["La", "18h", 0.1648, 0.8352, 0.5951], ["As", "3a", 0, 0, 0], ["Te", "3b", 0, 0, 0.5], ["Te", "9d", 0.5, 0, 0.5], ["S", "9e", 0.5, 0, 0]], "relaxed_in": "r²SCAN+rVV10", "starting_structure": "a calculated one from the Alexandria database"}, "values": {"filled_shells": {"La 5d": {"electrons_per_atom": 2.1, "centre_eV": null, "lower_mark_eV": null, "upper_mark_eV": -0.3}, "La 4f": {"electrons_per_atom": 0.2, "centre_eV": -2.27, "lower_mark_eV": -4.8, "upper_mark_eV": -0.2}, "As 4s": {"electrons_per_atom": 1.4, "centre_eV": -10.67, "lower_mark_eV": -10.7, "upper_mark_eV": -10.6}, "As 4p": {"electrons_per_atom": 3.7, "centre_eV": -2.77, "lower_mark_eV": -3.7, "upper_mark_eV": -2.4}, "Te 5s": {"electrons_per_atom": 1.6, "centre_eV": -11.94, "lower_mark_eV": -12.1, "upper_mark_eV": -11.8}, "Te 5p": {"electrons_per_atom": 4.4, "centre_eV": -3.63, "lower_mark_eV": -4.7, "upper_mark_eV": -2.7}, "S 3p": {"electrons_per_atom": 4.5, "centre_eV": -4.7, "lower_mark_eV": -5.2, "upper_mark_eV": -3.8}}, "states_at_the_fermi_level_per_eV_per_atom": 0.37, "mean_states_per_eV_per_atom_in_ranges_from_the_fermi_level": {"−1.5 to 0 eV": 0.29, "−0.3 to 0 eV": 0.42, "0 to 0.3 eV": 0.35, "0 to 1.5 eV": 1.05}, "shares_at_the_fermi_level_percent": {"La 5d": 74, "La 4f": 15, "Te 5p": 4, "S 3p": 2, "As 4p": 1, "the rest": 5}, "states_at_the_fermi_level_per_eV_per_atom_of_its_element": {"La 5d": 0.54, "La 4f": 0.11, "As 4s": 0.003, "As 4p": 0.052, "Te 5s": 0.002, "Te 5p": 0.055, "S 3p": 0.03}}, "ground_state": {"method": "r²SCAN+rVV10", "program": "our DFT code", "energy_above_hull_meV_per_atom": 5, "magnetic_order": "none"}, "notes_on_the_results": {"notes": ["Part of La 5d lies far down, among the s bands, which pull its lower mark down to −8.6 eV, and can pull its centre too, which comes out at −3.02 eV, so neither is given as a value.", "Within 1.5 eV of the Fermi level the density of states, per eV and atom and averaged over about 0.1 eV, is highest (3.90) at the upper end of that range. Within 1.5 eV of the Fermi level it is lowest (0.016) at the lower end of that range."]}, "run_times": {"this_property": ["Our DFT code, r²SCAN+rVV10 single point with density of states (16 atoms, 5×5×5 k-mesh, 10×10×10 k-mesh for the density of states): 71 s on 16 vCPUs (AMD EPYC)."]}}